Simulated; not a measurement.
{"film": "amorphous InGaZnO₄ of low density (4.75 g/cm³)", "defect": "an oxygen vacancy", "method": "Plane-wave PAW DFT in VASP 6.6.1, with the potentials In_d, Ga_d_GW, Zn, O and H, at 450 eV, in a periodic amorphous cell of about 72 metal atoms, made self-consistent at the one k-point (¼, ¼, ¼). Each run begins with a rough one in PBEsol, which in a charged cell gives a BRMIX warning, as it starts from neutral atoms. Every run is a single point at a structure that r²SCAN relaxed in our DFT code, in a cell that a learned potential had quenched. A defect's structure is a minimum from a search about one site. It needn't be the lowest there, nor its charge the stable one. The cell has one defect for about 100 O, and a uniform background cancels any charge. Its O are matched to the perfect film's by the least movement, which also names any vacant site, and a distance from the defect is from the nearest of that site and its H. r²SCAN and LAK are meta-GGAs, and HSE06 is a screened hybrid. A hyperfine coupling, as ESR or ENDOR sees it, is between the cell's one unpaired electron and a nucleus, with the atoms at rest, scalar relativity and no spin–orbit coupling. It has an isotropic (Fermi contact) part and a dipolar one, and its principal values include both. The core's polarisation is included for O, and left out for the metals. The nuclear g-factors are 5.586 for ¹H, −0.758 for ¹⁷O, 1.231 for ¹¹⁵In, 1.344 for ⁶⁹Ga and 0.350 for ⁶⁷Zn, from PySCF's table. An atom's spin is that within its own sphere, so the atoms' spins add up to less than one, and H's small sphere holds only about 37% of a neutral H atom's. The spread is the share of the atoms over which the spin lies, by the participation ratio of their spins' sizes. The pattern's standard deviation is that in field of all the ESR lines together, resolved splittings included, from the couplings of all the cell's In, Ga and H, taken as those isotopes, over all directions, at a g of 2 and in a much greater field. It isn't one line's width, and where one nucleus gives most of it, ESR may see separate lines. In, Ga and Zn count as bonded to O within 2.65, 2.35 and 2.5 Å, and to H within 2.45, 2.2 and 2.25, and H to O within 1.3.", "film's_making": "The film is modelled by 8 cubic, periodic and stoichiometric cells of 168 atoms, with no surface and no hydrogen of their own. A learned potential cooled each from a melt, at 10 K/ps from 1,900 to 700 K, in a swollen box that it then released, which left it less dense, with wider voids. r²SCAN relaxed the cells to zero pressure, though a cube keeps a shear stress of about 1 GPa, and aged them: it put a vacancy (neutral, and +2) or a proton at each O, or a hydride beside each metal atom, relaxed, undid that and relaxed again, and kept any form that was over 0.04 eV lower with no O–O or metal–metal bond. A wider search can still find lower ones. A sputtered or ALD film isn't made so, and its structure may differ.", "known_errors": "Such a form is almost never the stable one, and many sites have none. Of about 2,100, 99% lay over the mean of the two neighbouring charges in HSE06, and a neutral H atom by 1.7 to 3.2 eV. In eight small radicals in r²SCAN, each element's largest principal values were on average within 3% of those of PySCF with all electrons. In another, whose spin lies in a p orbital of O, r²SCAN's isotropic part there was 50% too large, and HSE06's 4%. At a Zn with spin in its d shell, the core's term that is left out can exceed the isotropic coupling. In six defects' cells in r²SCAN, four k-points moved the largest isotropic coupling by at most 3%, though in three the gap closed, so a larger cell, which wasn't tried, might not hold the electron so. LAK's and HSE06's values are at r²SCAN's structure, and would differ at their own. No second code has repeated a film.", "lab_check": "Against the largest principal values at ten nuclei, of interstitial Zn in ZnSe, H in CaF₂, muonium in MgO and the radicals ZnH, GaO and InO, HSE06's median miss was 5%, with eight within 30%, which passes our bars of 15% and three quarters. r²SCAN's was 5%, and LAK's 6%. But the only Ga and In among them, in GaO and InO, were 46 and 68% too small in HSE06, 30 and 44% in r²SCAN, and 10 and 12% in LAK. We found no measured coupling of a vacancy, or in a film.", "series": "Hyperfine couplings: oxygen vacancies in amorphous InGaZnO₄ of low density (4.75 g/cm³)", "cell": {"name": "cell 6, site 164", "atoms_with_no_defect": "In24 Ga24 Zn24 O96", "side_Å": 13.84, "film's_density_g/cm³": 4.75}, "charge": "+1", "metals_about_the_vacant_site_in_the_perfect_film": "In3", "atoms_within_4_Å_of_the_defect_or_described_below,_by_their_numbers_in_this_cell,_xyz_in_Å": "the vacant site: 0.00 0.00 0.00; In 17: 0.44 -0.72 1.97; In 16: -2.05 0.86 0.60; In 20: 1.19 2.03 -0.92; O 144: -0.90 2.43 -0.43; O 125: -0.91 0.85 2.31; O 155: 2.46 0.32 1.16; O 112: -0.30 -2.72 -0.89; O 157: -1.26 -2.03 1.96; O 114: 1.72 -2.30 1.43; Ga 39: 1.51 -2.85 -0.29; O 138: 0.32 1.64 -2.85; O 161: -0.91 -1.00 -3.08; O 103: -3.35 -0.14 -0.62; O 122: 2.75 0.93 -1.85; Zn 56: 0.71 -0.19 -3.57; O 74: 1.83 3.07 0.78; O 118: 2.73 -2.02 -1.40; In 7: 3.79 -0.30 -0.52; In 13: -1.62 -3.46 0.52; Ga 46: -0.90 -2.81 -2.69", "about_this_form": ["In r²SCAN this form's highest filled level lies over the conduction edge or within 0.6 eV of it, so in a larger cell the band may take its electrons."], "electrons": "one more than O²⁻, OH⁻, H⁻ and H₂ need", "spin's_spread": {"r²SCAN": 0.221, "LAK": 0.209, "HSE06": 0.145}, "atom_with_the_most_spin_in_its_sphere": {"r²SCAN": "In 16", "LAK": "In 16", "HSE06": "In 16"}, "nuclei,_which_are_any_H_and_the_atoms_with_the_most_spin_or_contact_density": [{"nucleus": "¹¹⁵In of atom 16", "neighbours": "O at 2.04, 2.06, 2.20 and 2.25 Å; nearest metal In at 3.26 Å", "from_the_defect_Å": 2.31, "in_the_perfect_film": "O at 2.05, 2.10, 2.12, 2.20 and 2.41 Å; nearest metal In at 3.07 Å", "moved_from_there_Å": 0.18, "spin_in_s,_p_and_d": {"r²SCAN": "0.047 0.006 0.006", "LAK": "0.047 0.005 0.006", "HSE06": "0.060 0.007 0.007"}, "isotropic_coupling_MHz": {"r²SCAN": 1511, "LAK": 1400, "HSE06": 1763}, "principal_values_MHz": {"r²SCAN": [1499, 1503, 1530], "LAK": [1385, 1389, 1427], "HSE06": [1748, 1752, 1787]}}, {"nucleus": "¹⁷O of atom 125", "neighbours_(and_how_many_O_each_metal_has)": "Zn at 1.97 Å (4 O), In at 2.06 Å (4 O), In at 2.10 Å (5 O)", "from_the_defect_Å": 2.63, "in_the_perfect_film": "Zn at 1.91 Å (4 O), In at 2.10 Å (5 O), In at 2.19 Å (6 O)", "moved_from_there_Å": 0.38, "spin_in_s,_p_and_d": {"r²SCAN": "0.011 0.031 0.000", "LAK": "0.011 0.036 0.000", "HSE06": "0.014 0.034 0.000"}, "isotropic_coupling_MHz": {"r²SCAN": -103, "LAK": -103, "HSE06": -126}, "principal_values_MHz": {"r²SCAN": [-96, -97, -116], "LAK": [-97, -97, -116], "HSE06": [-116, -118, -142]}}, {"nucleus": "¹¹⁵In of atom 17", "neighbours": "O at 2.06, 2.10, 2.11, 2.15 and 2.41 Å; nearest metal In at 3.09 Å", "from_the_defect_Å": 2.15, "in_the_perfect_film": "O at 2.08, 2.09, 2.15, 2.16, 2.19 and 2.64 Å; nearest metal In at 3.07 Å", "moved_from_there_Å": 0.09, "spin_in_s,_p_and_d": {"r²SCAN": "0.023 0.009 0.002", "LAK": "0.024 0.010 0.003", "HSE06": "0.030 0.011 0.003"}, "isotropic_coupling_MHz": {"r²SCAN": 726, "LAK": 677, "HSE06": 840}, "principal_values_MHz": {"r²SCAN": [714, 716, 748], "LAK": [663, 664, 704], "HSE06": [825, 826, 868]}}, {"nucleus": "¹¹⁵In of atom 20", "neighbours": "O at 2.10, 2.12, 2.16, 2.18 and 2.26 Å; nearest metal Zn at 2.88 Å", "from_the_defect_Å": 2.52, "in_the_perfect_film": "O at 2.08, 2.15, 2.15, 2.19 and 2.24 Å; nearest metal Zn at 3.07 Å", "moved_from_there_Å": 0.46, "spin_in_s,_p_and_d": {"r²SCAN": "0.023 0.005 0.002", "LAK": "0.021 0.004 0.002", "HSE06": "0.029 0.006 0.003"}, "isotropic_coupling_MHz": {"r²SCAN": 728, "LAK": 615, "HSE06": 834}, "principal_values_MHz": {"r²SCAN": [720, 722, 741], "LAK": [607, 608, 630], "HSE06": [824, 826, 852]}}, {"nucleus": "¹⁷O of atom 103", "neighbours_(and_how_many_O_each_metal_has)": "In at 2.04 Å (4 O), In at 2.13 Å (5 O), In at 2.18 Å (6 O)", "from_the_defect_Å": 3.41, "in_the_perfect_film": "In at 2.05 Å (5 O), In at 2.11 Å (5 O), In at 2.15 Å (6 O)", "moved_from_there_Å": 0.04, "spin_in_s,_p_and_d": {"r²SCAN": "0.006 0.020 0.000", "LAK": "0.006 0.025 0.000", "HSE06": "0.007 0.020 0.000"}, "isotropic_coupling_MHz": {"r²SCAN": -53.7, "LAK": -53.5, "HSE06": -61.8}, "principal_values_MHz": {"r²SCAN": [-49.5, -49.8, -61.8], "LAK": [-49.2, -49.4, -62.0], "HSE06": [-57.2, -57.5, -70.9]}}, {"nucleus": "¹¹⁵In of atom 13", "neighbours": "O at 2.06, 2.06, 2.07 and 2.09 Å; nearest metal Ga at 3.28 Å", "from_the_defect_Å": 3.86, "in_the_perfect_film": "O at 2.03, 2.05, 2.06 and 2.08 Å; nearest metal Ga at 3.29 Å", "moved_from_there_Å": 0.04, "spin_in_s,_p_and_d": {"r²SCAN": "0.009 0.000 0.000", "LAK": "0.008 0.000 0.000", "HSE06": "0.009 0.000 0.000"}, "isotropic_coupling_MHz": {"r²SCAN": 282, "LAK": 241, "HSE06": 252}, "principal_values_MHz": {"r²SCAN": [282, 282, 283], "LAK": [240, 241, 241], "HSE06": [252, 252, 253]}}], "ESR_pattern's_standard_deviation_mT": {"whole": {"r²SCAN": 196.5, "LAK": 178.5, "HSE06": 224.3}, "without_the_nucleus_that_adds_most": {"r²SCAN": 120.8, "LAK": 105.9, "HSE06": 132.7}}, "run_times": ["r²SCAN single point with spin, and hyperfine couplings, in VASP (167 atoms): 2,403 s on 16 vCPUs (AMD EPYC).", "LAK single point with spin, and hyperfine couplings, in VASP (167 atoms): 3,297 s on 16 vCPUs (AMD EPYC).", "HSE06 single point with spin, and hyperfine couplings, in VASP (167 atoms): 3,412 s on 32 vCPUs (AMD EPYC)."]}